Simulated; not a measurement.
{"formula": "Ba2MgAs2", "space_group": "Cmc2_1", "property": "point defect", "of": {"defect": "interstitial As"}, "method": {"name": "HSE06 supercell at one k-point, with the atoms held where r²SCAN+rVV10 left them after a search in PBEsol, and corrected for its size", "program": "VASP 6.6.1, with our DFT code for the band gap and the permittivities, and pydefect 0.10.1 for the correction"}, "notes": ["Charges from +3 to −3 were calculated, in a supercell of 50 atoms whose images lie 12.1 Å apart. There, at one mean-value k-point, away from Γ, VASP relaxed 22 defect structures with PBEsol, and then, with r²SCAN+rVV10, the best at each charge that the defect held. A relaxation stops, often at its first step in the second functional, once it is predicted to gain under 4 meV more in the first or 8 meV in the second, and that gain is counted. One that runs out of steps may have up to 50 meV left. The size correction (after Kumagai and Oba) uses a static permittivity of 15.2 to 15.7 by axis.", "Each charge's spin was chosen at a k-point that splits degenerate levels, and in PBEsol unless another came close there, so a higher one may be the true one. Only its likeliest places were calculated, so a lower one may have been missed. Only the nearest neighbours are listed, so longer bonds may be left out.", "The remaining notes are on the crystal's structure and ground state.", "The gap in r²SCAN+rVV10 is typically 20 to 30% too narrow, by our tests."], "caution": "Some of these results are doubtful; see the notes after them.", "values": {"host_band_gap_eV": 1.46, "stable_charges": [1, 0, -1], "transition_levels": [{"charges": "+1/0", "above_valence_band_eV": 0.74, "below_conduction_band_eV": 0.72}, {"charges": "0/-1", "above_valence_band_eV": 0.77, "below_conduction_band_eV": 0.69}]}, "structure": {"cell": {"a": 4.58, "b": 17.3, "c": 8.138}, "sites": [["Ba", "4a", 0, 0.0422, 0], ["Ba", "4a", 0, 0.2037, 0.3275], ["Mg", "4a", 0, 0.4072, 0.1411], ["As", "4a", 0, 0.168, 0.7135], ["As", "4a", 0, 0.4437, 0.8031]], "relaxed_in": "r²SCAN+rVV10", "starting_structure": "a calculated one from the Open Quantum Materials Database"}, "ground_state": {"method": "r²SCAN+rVV10", "program": "our DFT code", "energy_above_hull_meV_per_atom": 0, "magnetic_order": "none"}, "notes_on_the_results": {"notes": ["VASP then ran HSE06 on five of the defect's structures and on the perfect cell, with the atoms held. Those are the states that were stable in r²SCAN or might become so, and the hybrid hasn't tested any other charge. The valence-band top is the perfect cell's highest level, moved by r²SCAN's step from its k-point to the true top, and the gap of 1.5 eV is HSE06's by our DFT code.", "As the Fermi level rises through the gap, the defect's charge goes from +1 to 0, then −1. (+1/0) lies 0.74 eV above the valence-band top and 0.72 eV below the conduction-band bottom. (0/−1) lies 0.77 eV above the valence-band top and 0.69 eV below the conduction-band bottom.", "Counting from the valence-band top, the study from r²SCAN+rVV10's energies, in the same gap, has (+1/0) at 0.69 eV; (0/−1) at 0.81 eV.", "At a charge of −1, it has 1 As at 2.43 Å. At a charge of 0, with one unpaired electron and 67% of the atoms' spin on two As, it has 1 As at 2.46 Å. At a charge of +1, it has 2 As at 2.50 to 2.56 Å.", "The charge 0 is stable by only 0.02 eV, which is within this method's error, so it may not be stable at all.", "Another form of this crystal is 2 meV per atom lower, so this one may be unstable to a distortion that this supercell can't hold."], "on_the_method": {"known_error": "This sort of defect wasn't checked systematically, but donors' levels deeper than 0.1 eV were 0.3 eV from measured ones on average, and anion vacancies' 0.5 eV."}}, "run_times": {"this_property": ["Our DFT code, r²SCAN single point, 2 runs (10 atoms): 12 s (36 k-points) and 25 s (144 k-points) on 4 vCPUs (AMD EPYC).", "Our DFT code, r²SCAN single point with band energies, 2 runs (10 atoms, 36 k-points): 18 s (bands at 17 k-points) and 36 s (bands at 62 k-points) on 4 vCPUs (AMD EPYC).", "Our DFT code, HSE06 single point with band energies (10 atoms, 48 k-points, bands at 2 k-points): 2.8 min on 16 vCPUs (AMD EPYC).", "Our DFT code, r²SCAN single point with band energies (10 atoms, 80 k-points, bands at 4 k-points): 18 s on 4 vCPUs (AMD EPYC).", "Our DFT code, r²SCAN DFPT Γ-point phonons, permittivity and Born charges with their ground state (10 atoms, 80 k-points, further k-points of its own for the field's response): 79 s on 16 vCPUs (AMD EPYC).", "pydefect, finite-size charge corrections, 33 runs: 2 to 5 s each on 4 vCPUs, summing to 78 s.", "Its runs, timed or not, include those on the perfect crystal, and the semilocal search for the defect's structures."]}}